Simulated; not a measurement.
{"material": "amorphous P₀.₆Mg₀.₄O₁.₉ on 4H-SiC", "family": "amorphous insulators on GaN and silicon carbide", "design": {"channel": "4H-SiC", "host": "P", "guest": "Mg", "share": 0.4, "nitrogen": 0}, "what": "one cell of amorphous P₀.₆Mg₀.₄O₁.₉", "formula": "Mg16O76P24", "method": "Quenched from the melt with the learned potential PET-MAD, which also gave the vibrations, and relaxed with its cell in r²SCAN (our DFT code). The gap with vibrations is from one snapshot, so its difference from the gap at rest is noisy. A gap is at Γ. It passes over one filled level for every 20 anions, and up to as many empty ones that are spread over fewer than ten atoms. The optical permittivity is from r²SCAN in VASP.", "check_against_measurements": {"summary": "Barriers for holes were compared with 18 photoemission values from three groups, mostly of simple oxides on GaN. A change of insulator within one group's values was 0.63 eV off, against 1.03 eV for predicting no change, but among the metal oxides alone it was hardly better than predicting no change. Barriers for electrons failed the same check (1.6 eV off, no better than no change), and oxynitrides, the interface's own dipole and the other properties are unchecked.", "properties": {"barrier for holes": {"bar": "missed, with an error in a change of 0.63 eV, where 0.5 was allowed and predicting no change gives 1.03", "least_change_taken_as_resolved": "0.65 eV"}}, "failed": {"barrier for electrons": "an error in a change of 1.63 eV, against a bar of 0.50 and 1.60 for predicting no change"}}, "known_limit": "Against 12 measured cases on GaN and SiC, ten of this method's conduction edges were within about 0.8 eV, as often high as low. MgO's was about 3 eV too low, and that of an oxide of Al and Ti 1.5 eV too high. So a change in the barrier for electrons between insulators was no better than predicting none.", "caveats": ["By our own rule, a cell is partly crystallised if its cations' strongest Bragg peak is over half a perfect crystal's. Glassy ones have 0.15 to 0.4 of it, and some lie between.", "The hybrid's gaps of these glasses can miss those of real films by about 2 eV either way. Silica's is 9.9 eV against a measured 8.9 (Afanas'ev and Stesmans, 2000), and MgO's barriers on GaN are 2.3 eV for holes and 0.1 for electrons, against a measured 1.2 and 2.8 (Supardan and colleagues, 2019)."], "quench_ps": 14.4, "partly_crystallised": false, "density_g_cm3": 2.285, "optical_permittivity_zz": 2.127, "gap_ev": {"r2scan": 5.608, "hse06": 6.692, "dielectric_dependent_pbe0": 9.742, "dielectric_dependent_pbe0_with_vibrations": 9.286}, "cations": {"Mg": {"anions_around": 4.625, "median_bond_angstrom": 2.008}, "P": {"anions_around": 4.0, "median_bond_angstrom": 1.531}}, "largest_force_left_ev_angstrom": 0.037, "structure_from_learned_potential": {"lattice_angstrom": [[11.961, 0.0, 0.0], [0.0, 11.961, 0.0], [0.0, 0.0, 11.961]], "sites_fractional": [["O", 0.638, 0.9906, 0.7844], ["O", 0.369, 0.248, 0.1176], ["O", 0.4112, 0.4698, 0.7822], ["O", 0.8126, 0.5968, 0.982], ["Mg", 0.3972, 0.1081, 0.4508], ["O", 0.8563, 0.4289, 0.597], ["O", 0.9671, 0.414, 0.2553], ["Mg", 0.4685, 0.8728, 0.2794], ["P", 0.255, 0.2169, 0.0586], ["Mg", 0.8985, 0.6886, 0.3971], ["O", 0.0492, 0.7132, 0.946], ["Mg", 0.0254, 0.2707, 0.2099], ["P", 0.9597, 0.8992, 0.1901], ["O", 0.4762, 0.9064, 0.125], ["Mg", 0.6388, 0.0103, 0.6154], ["O", 0.7126, 0.5747, 0.6741], ["Mg", 0.2019, 0.9997, 0.8943], ["P", 0.8454, 0.2612, 0.9996], ["P", 0.1606, 0.3491, 0.8766], ["P", 0.5971, 0.5853, 0.6178], ["O", 0.1308, 0.4708, 0.8938], ["O", 0.8812, 0.1691, 0.9041], ["O", 0.1632, 0.2184, 0.1413], ["O", 0.884, 0.6328, 0.5598], ["P", 0.0455, 0.916, 0.418], ["P", 0.125, 0.7729, 0.0259], ["O", 0.2759, 0.5531, 0.3445], ["O", 0.6829, 0.9182, 0.0863], ["O", 0.5168, 0.6626, 0.6713], ["O", 0.5586, 0.0418, 0.9816], ["O", 0.8432, 0.5719, 0.1927], ["Mg", 0.9705, 0.5691, 0.9289], ["O", 0.5021, 0.2934, 0.7176], ["O", 0.1745, 0.3712, 0.3544], ["O", 0.0565, 0.2738, 0.9051], ["O", 0.0511, 0.8348, 0.1243], ["P", 0.4465, 0.4043, 0.6787], ["P", 0.4329, 0.2668, 0.2329], ["O", 0.1951, 0.6895, 0.0966], ["O", 0.6587, 0.179, 0.6488], ["O", 0.2545, 0.7973, 0.3233], ["O", 0.7349, 0.7316, 0.3769], ["O", 0.0123, 0.7993, 0.4388], ["O", 0.06, 0.0685, 0.854], ["O", 0.0213, 0.5292, 0.086], ["Mg", 0.1811, 0.6646, 0.264], ["O", 0.7295, 0.2167, 0.0354], ["O", 0.9752, 0.2106, 0.7211], ["O", 0.2523, 0.2009, 0.4533], ["O", 0.3825, 0.5494, 0.9691], ["O", 0.1694, 0.9395, 0.4539], ["O", 0.8802, 0.8167, 0.2416], ["P", 0.5695, 0.0639, 0.8555], ["P", 0.995, 0.1729, 0.8374], ["O", 0.5458, 0.3059, 0.2035], ["O", 0.7953, 0.0095, 0.3923], ["P", 0.2806, 0.8634, 0.4274], ["O", 0.802, 0.992, 0.5985], ["O", 0.0351, 0.9513, 0.2921], ["O", 0.3739, 0.3692, 0.2974], ["O", 0.6273, 0.9226, 0.3074], ["Mg", 0.6128, 0.3348, 0.0627], ["Mg", 0.7552, 0.0683, 0.1165], ["O", 0.9227, 0.239, 0.0953], ["Mg", 0.7405, 0.4904, 0.8655], ["O", 0.466, 0.9571, 0.644], ["O", 0.9082, 0.9955, 0.1309], ["O", 0.02, 0.6153, 0.2835], ["O", 0.5241, 0.7332, 0.3492], ["O", 0.2698, 0.1169, 0.9866], ["O", 0.6836, 0.1167, 0.2568], ["O", 0.2095, 0.3106, 0.7693], ["O", 0.0614, 0.198, 0.3521], ["O", 0.4458, 0.0809, 0.8107], ["P", 0.6666, 0.0361, 0.3509], ["P", 0.9689, 0.5269, 0.2012], ["P", 0.3812, 0.0321, 0.7036], ["P", 0.7493, 0.5805, 0.0933], ["O", 0.2448, 0.3251, 0.9769], ["O", 0.6878, 0.4713, 0.0903], ["Mg", 0.9367, 0.2914, 0.5874], ["P", 0.4755, 0.4886, 0.9102], ["O", 0.5473, 0.8337, 0.9364], ["Mg", 0.7167, 0.8078, 0.2156], ["O", 0.3118, 0.8, 0.5307], ["Mg", 0.4567, 0.7992, 0.6081], ["O", 0.9814, 0.0042, 0.4881], ["O", 0.0974, 0.3, 0.5357], ["O", 0.681, 0.6787, 0.1291], ["Mg", 0.2292, 0.536, 0.0272], ["P", 0.631, 0.2574, 0.7402], ["O", 0.6983, 0.3569, 0.7675], ["P", 0.564, 0.9059, 0.0336], ["O", 0.3571, 0.1287, 0.6227], ["O", 0.5823, 0.5473, 0.8793], ["O", 0.2287, 0.4529, 0.1691], ["O", 0.8651, 0.1749, 0.5029], ["O", 0.6033, 0.8161, 0.5263], ["O", 0.8443, 0.3744, 0.9461], ["O", 0.3706, 0.9509, 0.3968], ["P", 0.2644, 0.4424, 0.2886], ["O", 0.5965, 0.069, 0.4526], ["O", 0.4229, 0.1651, 0.303], ["O", 0.1935, 0.8645, 0.9762], ["P", 0.6199, 0.7327, 0.4314], ["P", 0.1438, 0.2596, 0.4224], ["Mg", 0.2456, 0.2607, 0.6194], ["O", 0.5464, 0.4637, 0.6146], ["O", 0.279, 0.9779, 0.7499], ["O", 0.6155, 0.608, 0.4908], ["P", 0.8549, 0.0515, 0.5033], ["O", 0.8893, 0.552, 0.7659], ["O", 0.6135, 0.1883, 0.8538], ["O", 0.3557, 0.3812, 0.5984], ["O", 0.4975, 0.3719, 0.954], ["P", 0.8514, 0.5455, 0.6438]]}, "structure_after_r2scan": {"lattice_angstrom": [[11.683, 0.409, -0.059], [0.409, 12.377, -0.075], [-0.059, -0.075, 11.817]], "sites_fractional": [["O", 0.655, 0.009, 0.8005], ["O", 0.379, 0.2442, 0.1098], ["O", 0.4038, 0.4807, 0.7802], ["O", 0.8061, 0.5811, 0.9793], ["Mg", 0.4036, 0.1021, 0.4441], ["O", 0.8638, 0.4223, 0.5936], ["O", 0.9692, 0.4236, 0.2407], ["Mg", 0.4638, 0.8681, 0.2736], ["P", 0.2612, 0.2072, 0.0613], ["Mg", 0.907, 0.6825, 0.4093], ["O", 0.063, 0.7058, 0.9386], ["Mg", 0.0284, 0.2783, 0.2039], ["P", 0.9532, 0.9004, 0.1873], ["O", 0.4652, 0.9203, 0.1223], ["Mg", 0.6441, 0.0202, 0.6301], ["O", 0.7112, 0.5616, 0.672], ["Mg", 0.2105, 0.9946, 0.9034], ["P", 0.8379, 0.2517, 0.0003], ["P", 0.1568, 0.345, 0.8727], ["P", 0.5929, 0.5799, 0.6123], ["O", 0.1295, 0.4646, 0.8938], ["O", 0.874, 0.18, 0.8885], ["O", 0.1749, 0.2131, 0.1525], ["O", 0.8872, 0.6204, 0.5647], ["P", 0.0469, 0.908, 0.418], ["P", 0.1276, 0.7723, 0.0222], ["O", 0.2806, 0.5426, 0.343], ["O", 0.676, 0.9124, 0.0839], ["O", 0.5141, 0.6599, 0.6704], ["O", 0.5611, 0.0585, 0.9929], ["O", 0.8452, 0.5886, 0.1895], ["Mg", 0.9701, 0.5773, 0.9219], ["O", 0.4946, 0.3039, 0.7167], ["O", 0.1751, 0.3739, 0.3529], ["O", 0.0401, 0.2889, 0.8819], ["O", 0.0348, 0.844, 0.0996], ["P", 0.4379, 0.4142, 0.6751], ["P", 0.4443, 0.2593, 0.2274], ["O", 0.1932, 0.6959, 0.107], ["O", 0.6534, 0.1801, 0.6529], ["O", 0.2686, 0.7895, 0.3314], ["O", 0.7409, 0.7187, 0.3752], ["O", 0.0137, 0.7978, 0.4425], ["O", 0.0696, 0.0826, 0.8677], ["O", 0.0283, 0.5436, 0.0826], ["Mg", 0.1895, 0.6647, 0.2741], ["O", 0.7347, 0.2002, 0.0501], ["O", 0.9787, 0.192, 0.7057], ["O", 0.2585, 0.2037, 0.4467], ["O", 0.3684, 0.5549, 0.9708], ["O", 0.1704, 0.9304, 0.4576], ["O", 0.8795, 0.82, 0.238], ["P", 0.5747, 0.0816, 0.8658], ["P", 0.9953, 0.1771, 0.8294], ["O", 0.557, 0.2968, 0.1978], ["O", 0.79, 0.9968, 0.4002], ["P", 0.2907, 0.8611, 0.4327], ["O", 0.8094, 0.9984, 0.608], ["O", 0.0417, 0.9347, 0.2883], ["O", 0.3788, 0.3589, 0.295], ["O", 0.6233, 0.9152, 0.3113], ["Mg", 0.6284, 0.3489, 0.0643], ["Mg", 0.7338, 0.0589, 0.1195], ["O", 0.9385, 0.2431, 0.0782], ["Mg", 0.7332, 0.4858, 0.8595], ["O", 0.4829, 0.9596, 0.6572], ["O", 0.8956, 0.0017, 0.1426], ["O", 0.0252, 0.6133, 0.288], ["O", 0.528, 0.7317, 0.3412], ["O", 0.2806, 0.1049, 0.9957], ["O", 0.6697, 0.1033, 0.265], ["O", 0.2152, 0.3064, 0.7676], ["O", 0.0569, 0.2134, 0.3517], ["O", 0.4498, 0.0957, 0.8132], ["P", 0.6585, 0.024, 0.3571], ["P", 0.9729, 0.5364, 0.1978], ["P", 0.3891, 0.0369, 0.7088], ["P", 0.7426, 0.5853, 0.0941], ["O", 0.2338, 0.3067, 0.9768], ["O", 0.6785, 0.4874, 0.1153], ["Mg", 0.9364, 0.2794, 0.5749], ["P", 0.4681, 0.4965, 0.912], ["O", 0.5294, 0.8656, 0.9226], ["Mg", 0.7161, 0.803, 0.2154], ["O", 0.3279, 0.8075, 0.5404], ["Mg", 0.4709, 0.8061, 0.6257], ["O", 0.982, 0.0011, 0.4839], ["O", 0.0995, 0.3054, 0.5355], ["O", 0.6751, 0.6903, 0.1156], ["Mg", 0.2122, 0.5405, 0.0302], ["P", 0.6259, 0.2623, 0.7419], ["O", 0.6948, 0.3564, 0.7595], ["P", 0.5541, 0.9193, 0.0304], ["O", 0.3602, 0.1246, 0.6209], ["O", 0.5736, 0.5532, 0.8826], ["O", 0.2294, 0.4469, 0.1646], ["O", 0.8547, 0.1683, 0.4954], ["O", 0.6077, 0.8018, 0.5276], ["O", 0.7939, 0.3626, 0.9619], ["O", 0.3704, 0.9482, 0.3958], ["P", 0.2668, 0.4361, 0.2855], ["O", 0.5872, 0.0582, 0.4613], ["O", 0.4349, 0.1614, 0.2969], ["O", 0.1972, 0.8556, 0.9714], ["P", 0.6226, 0.7236, 0.4288], ["P", 0.1459, 0.2669, 0.4194], ["Mg", 0.2537, 0.2632, 0.6157], ["O", 0.5381, 0.4667, 0.6085], ["O", 0.2895, 0.985, 0.7567], ["O", 0.6155, 0.6016, 0.4853], ["P", 0.8524, 0.0493, 0.5052], ["O", 0.8916, 0.5388, 0.768], ["O", 0.6103, 0.2029, 0.8611], ["O", 0.3448, 0.3918, 0.5948], ["O", 0.5008, 0.3844, 0.9559], ["P", 0.8542, 0.5341, 0.6435]]}, "run_times": ["r²SCAN and HSE06 on the channel's crystal in our DFT code (8 atoms): 8 s on 16 vCPUs (Intel Xeon).", "melt, quench and vibrations of the glass with PET-MAD, 6 runs (116 atoms): 1,755 to 2,218 s each on 4 vCPUs (AMD EPYC).", "r²SCAN relaxation of the glass in our DFT code, 6 runs (116 atoms): 198 to 965 s each on 16 vCPUs (AMD EPYC, Intel Xeon).", "levels of the glass in our DFT code, once with HSE06 and twice with dielectric-dependent PBE0, 6 runs (116 atoms): 274 to 875 s each on 16 vCPUs (AMD EPYC, Intel Xeon).", "melt and quench of the insulator on the channel with PET-MAD, 10 runs (287 atoms): 833 to 3,033 s each on 16 vCPUs (AMD EPYC, Intel Xeon).", "r²SCAN relaxation of the stack in our DFT code, 10 runs (383 atoms): 229 to 535 s each on 16 vCPUs (AMD EPYC, Intel Xeon)."]}